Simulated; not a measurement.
{"formula": "SrMg4Au5", "space_group": "P4/mmm", "property": "Mössbauer parameters", "of": {"nucleus": "197Au"}, "method": {"name": "r²SCAN", "program": "dft", "known_error": "Those of linear gold(I) were 11 to 38% too small, and those of square-planar gold(III) up to 1.9 mm/s off, most of all where the measured one is near zero."}, "notes": ["Spin–orbit coupling is left out, which can move the gradients at and beside Au. In our tests it moved some heavy elements' by next to nothing, and Bi's in Bi₂Se₃ by over half.", "The line was fitted to shifts from −1.47 to +2.45 mm/s, so one outside that range may be further off."], "structure": {"cell": {"a": 3.392, "c": 16.746}, "sites": [["Sr", "1a", 0, 0, 0], ["Mg", "2g", 0, 0, 0.2208], ["Mg", "2g", 0, 0, 0.4076], ["Au", "1d", 0.5, 0.5, 0.5], ["Au", "2h", 0.5, 0.5, 0.1331], ["Au", "2h", 0.5, 0.5, 0.3156]], "relaxed_in": "r²SCAN", "starting_structure": "a calculated one from the Alexandria database"}, "values": {"sites": {"Au1": {"isomer_shift_mm_per_s": null, "quadrupole_splitting_mm_per_s": -1.05, "Vzz_1e21_V_per_m2": -9.94, "asymmetry": 0, "Vzz_axis": "along c (towards a neighbouring Au)"}, "Au2": {"isomer_shift_mm_per_s": null, "quadrupole_splitting_mm_per_s": -0.72, "Vzz_1e21_V_per_m2": -6.83, "asymmetry": 0, "Vzz_axis": "along c (towards a neighbouring Au)"}, "Au3": {"isomer_shift_mm_per_s": null, "quadrupole_splitting_mm_per_s": -1.01, "Vzz_1e21_V_per_m2": -9.48, "asymmetry": 0, "Vzz_axis": "along c (towards a neighbouring Au)"}}}, "ground_state": {"method": "r²SCAN", "program": "dft", "energy_above_hull_meV_per_atom": 46, "magnetic_order": "none"}, "notes_on_the_results": {"notes": ["The parameters are for atoms at rest. Velocities are for the γ ray of 77.3 keV. The splitting has the sign of eQVzz, for the ground level's tabulated quadrupole moment Q of +547 mb (Stone, IAEA, INDC(NDS)-0833, 2021). A site's number counts its element's sites in the structure's order.", "At Au1 the isomer shift comes out as +4.22 mm/s.", "At Au2 the isomer shift comes out as +5.71 mm/s.", "At Au3 the isomer shift comes out as +4.37 mm/s.", "By Löwdin's projections in the DFT code, Au1's d orbitals hold 9.83 electrons, and dxy + dx²−y² − (dxz + dyz)/2 − dz² is +0.02, with z along the axis of Vzz; Au2's d orbitals hold 9.76 electrons, and dxy + dx²−y² − (dxz + dyz)/2 − dz² is +0.02, with z along the axis of Vzz; Au3's d orbitals hold 9.83 electrons, and dxy + dx²−y² − (dxz + dyz)/2 − dz² is +0.01, with z along the axis of Vzz. These counts move charge from anions to cations, so they compare only between sites with like neighbours, and to about 0.03 electron. A positive imbalance makes Vzz more positive, but uneven p orbitals, which aren't counted, often outweigh it.", "The isomer shift is against a source in Pt, from the density at the nucleus by a straight line that is fitted to the measured shifts of 12 sites. It misses those by nearly a fifth of their range, so the shift isn't given as a value."]}, "run_times": {"this_property": ["r²SCAN single point with electric field gradients (10 atoms, 2,028 k-points): 1.8 min on 4 vCPUs (Intel Xeon).", "r²SCAN single point with electric field gradients on a coarser k-mesh as a check (10 atoms, 1,014 k-points): 35 s on 4 vCPUs (Intel Xeon).", "r²SCAN single point (10 atoms, 484 k-points): 29 s on 4 vCPUs (AMD EPYC).", "Together these used 11 vCPU-minutes."]}}